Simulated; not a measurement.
{"material": "amorphous SiO₂/largely crystalline HfO₂ with an oxide layer of 75% V and 25% W", "family": "dipole layers between amorphous silica and largely crystalline hafnia", "design": {"dopant": "W", "codopant": "V", "share": 75}, "added_cations_1e14_per_cm2": {"V": 5.44, "W": 1.81}, "method": "Learned potentials made this structure. NEP89 quenched the two films, and PET-MAD relaxed them, and then, with every mass set to 25 u, melted the middle of the stack at 5000 K, held it at 3200 K for 4.5 ps, cooled it to 1400 K in 9 ps and then to 100 K, and relaxed it. r²SCAN at 500 eV (PAW, Γ point, dipole correction) then relaxed it for up to 12 steps, towards 0.12 eV/Å. Atoms tagged 0 stayed where the potentials put them, and those tagged 2 moved as one body. The undoped stacks' and crystalline oxides' values were calculated beforehand in the DFT code, with the same PAW files. A threshold shift is the vacuum step of a blank, which is the same stack with a layer of HfO₂, less this stack's.", "check_against_measurements": "This method missed its check: for six elements, differences between mean shifts were 0.32 V off, where 0.25 was allowed and predicting no change gives 0.44. That supports a large change's direction, and not its size. The other quantities are unchecked. No measured shift was compared for V. No measured shift was compared for W.", "limits": "There is no silicon channel, gate metal or fixed charge, and the layer was put at the interface by hand. The potentials have no explicit long-range electrostatics. PET-MAD's energies favour large dipoles more than r²SCAN's do, so it probably exaggerates differences between layers. The slab's free faces can set its gap. The melt's height is fixed by an assumed volume for each oxide, which the added thickness mostly repeats.", "note": "This is one small glass. Its step scatters from glass to glass by 0.6 to 1.2 V, depending on the layer, so only the mean of many is a prediction. A state's shares are as the DFT code divides it among the atoms, and another division would give other shares.", "zero_of_the_shifts": "The blank only adds HfO₂ to HfO₂, which should shift nothing, yet its vacuum step lies 0.26 ± 0.05 V from that of the stack with no layer, for an unknown cause. So the zero of these shifts is unsure by about that much, and those from the blank were mostly more negative than the measured ones. This layer's mean shift is negative from the blank and positive from the stack with no layer, so the calculation doesn't show which way it moves a threshold.", "threshold_shift_of_all_cells_V": {"mean": -0.19, "standard_error": 0.072, "cells": 119, "mean_from_the_stack_with_no_layer": 0.081}, "r2SCAN": {"vacuum_step_hafnia_less_silica_eV": 0.782, "slab_gap_eV": 0.283, "highest_filled_state_shares": {"O": 0.95, "Si": 0.0, "Hf": 0.05, "W": 0.0, "V": 0.0}, "lowest_empty_state_shares": {"O": 0.24, "Si": 0.01, "Hf": 0.0, "W": 0.0, "V": 0.75}, "threshold_shift_V": -1.556, "largest_force_left_eV_per_angstrom": 0.339, "dopants": {"V": {"effective_coordination_number": 4.13, "oxygen_bond_angstrom": 1.749, "share_of_its_oxygens_on_Si": 0.35, "share_of_its_oxygens_on_Hf": 0.39}, "W": {"effective_coordination_number": 3.96, "oxygen_bond_angstrom": 1.807, "share_of_its_oxygens_on_Si": 0.11, "share_of_its_oxygens_on_Hf": 0.56}}, "Si_O_Si_bridges": 42, "oxygens_on_one_Si": 12, "O_O_bonds": 0}, "structure_from_the_learned_potentials": {"cell_angstrom": [10.5, 10.5, 30.0], "elements": "O O O O O O Si O O O O Si O Si O O O O O O Si Si O O O Si O O Si Si O O Si O O O Si Si O O O Si O Si O Si O O O O O Si Si Si O O Si Si O Si O Si O Si O O O Si O O O Si O O O Hf O O O Hf Hf Hf O O O Hf Hf O O O O O O O O O O O Hf O O Hf O Hf O Hf O O Hf Hf O O Hf O O Hf Hf Hf O O O O O Hf Hf Hf O O O O O O Hf O O O Hf Hf O O Hf Hf O O O W V V W O V O O O O V O V O O O O O O V O O O O O O O O", "tags": "10001101011011010100010001101011110100110100101110011000110110110010001012112222121121221212222111111221211221212112211222212111121221121112221211111111111111111111111111111", "positions_angstrom": [[0.066, 5.384, 12.308], [0.661, 9.747, 8.076], [6.392, 0.08, 5.812], [7.056, 6.276, 7.701], [9.252, 1.404, 11.692], [6.668, 4.402, 9.645], [3.548, 4.322, 8.323], [2.854, 4.745, 15.144], [1.014, 5.761, 5.454], [1.316, 9.473, 10.511], [0.115, 3.999, 14.771], [2.032, 4.522, 5.752], [2.737, 8.263, 12.021], [6.5, 9.314, 9.845], [0.21, 8.219, 5.958], [8.601, 2.028, 9.313], [8.786, 9.761, 6.801], [3.696, 5.358, 9.521], [6.623, 9.384, 8.226], [3.448, 2.837, 8.971], [7.683, 5.137, 8.632], [1.23, 8.141, 11.362], [4.848, 4.446, 7.354], [6.923, 8.059, 5.876], [3.56, 4.6, 5.101], [10.432, 5.974, 9.399], [5.012, 4.074, 11.579], [0.083, 6.417, 7.865], [1.471, 10.448, 9.28], [8.781, 2.547, 7.826], [6.87, 7.902, 10.67], [2.531, 4.934, 11.803], [3.266, 3.102, 17.449], [0.857, 6.614, 14.616], [0.452, 0.403, 5.698], [0.91, 2.918, 11.933], [10.4, 6.648, 6.255], [6.131, 1.59, 6.379], [0.616, 4.564, 9.887], [0.916, 2.04, 19.035], [1.228, 3.154, 5.304], [1.029, 4.427, 11.469], [7.602, 1.926, 6.938], [0.953, 1.858, 6.265], [8.832, 6.429, 13.772], [5.069, 4.354, 5.747], [8.819, 5.857, 9.612], [4.99, 9.632, 10.411], [6.78, 2.223, 11.175], [2.431, 1.623, 6.874], [10.278, 2.245, 7.319], [0.364, 1.468, 11.542], [8.043, 1.364, 10.66], [3.51, 1.493, 8.066], [5.62, 2.829, 5.427], [5.017, 1.381, 7.532], [7.703, 5.288, 13.597], [6.553, 3.813, 11.163], [8.871, 6.285, 5.768], [3.929, 5.165, 11.104], [0.829, 1.274, 9.968], [7.275, 6.494, 6.11], [7.623, 4.534, 12.141], [10.372, 6.603, 13.347], [2.263, 4.556, 7.364], [8.531, 4.134, 7.694], [7.567, 10.353, 10.434], [10.399, 9.663, 6.631], [6.222, 5.468, 5.355], [3.064, 0.186, 8.876], [0.148, 8.0, 12.549], [7.186, 9.444, 6.691], [1.753, 4.434, 20.111], [4.032, 10.253, 24.887], [4.091, 9.238, 20.746], [9.294, 8.133, 20.793], [9.268, 2.607, 22.886], [7.528, 7.813, 24.842], [7.534, 10.256, 24.89], [5.779, 3.854, 24.47], [5.77, 2.835, 20.742], [7.531, 1.196, 23.364], [0.298, 0.212, 17.704], [7.547, 1.407, 21.254], [4.029, 2.56, 24.837], [7.571, 0.187, 19.45], [4.034, 6.441, 23.364], [9.281, 0.077, 23.076], [4.023, 6.75, 21.275], [4.028, 5.004, 24.895], [3.353, 2.163, 18.816], [2.274, 2.6, 22.884], [0.534, 5.0, 24.899], [9.276, 7.854, 22.884], [5.783, 0.078, 23.072], [4.226, 10.315, 17.207], [9.218, 6.89, 19.244], [7.473, 9.212, 20.864], [2.355, 2.672, 20.663], [3.511, 4.617, 17.861], [4.029, 3.92, 20.999], [5.784, 9.106, 24.462], [5.777, 2.604, 22.881], [4.079, 5.422, 19.596], [7.529, 5.005, 24.899], [9.164, 2.756, 20.771], [6.422, 6.336, 13.408], [0.524, 2.558, 24.84], [9.278, 3.855, 24.474], [5.776, 8.039, 20.728], [5.783, 5.325, 23.08], [5.761, 6.675, 19.309], [7.531, 6.444, 23.369], [6.23, 7.908, 16.455], [3.995, 1.37, 21.178], [2.285, 9.102, 24.462], [0.535, 6.438, 23.367], [3.985, 0.76, 15.354], [2.112, 10.141, 19.436], [2.29, 7.85, 22.877], [7.524, 2.562, 24.842], [4.038, 7.811, 24.835], [9.282, 5.328, 23.087], [2.29, 8.219, 20.784], [4.031, 1.192, 23.362], [0.518, 5.786, 19.292], [0.511, 6.794, 21.212], [7.537, 6.703, 21.248], [5.822, 4.257, 19.317], [0.539, 7.809, 24.834], [5.882, 1.377, 19.319], [2.282, 5.322, 23.077], [9.282, 9.107, 24.467], [0.545, 9.328, 21.024], [7.506, 3.932, 21.056], [0.532, 10.249, 24.893], [7.556, 5.411, 19.586], [4.179, 0.238, 19.322], [9.013, 1.579, 19.198], [2.279, 0.074, 23.073], [0.53, 1.19, 23.367], [2.28, 3.854, 24.47], [2.337, 6.954, 19.264], [5.784, 7.853, 22.877], [2.31, 10.081, 15.115], [1.22, 5.037, 15.602], [7.912, 3.776, 16.511], [0.275, 1.926, 17.349], [6.056, 9.549, 16.865], [7.618, 10.27, 17.357], [0.425, 0.205, 19.575], [3.901, 0.304, 12.795], [7.8, 5.101, 17.532], [9.445, 9.674, 19.395], [5.798, 9.374, 18.893], [1.338, 0.781, 14.382], [2.511, 1.943, 14.339], [4.059, 9.46, 11.942], [7.552, 4.265, 14.781], [1.694, 2.978, 16.864], [5.372, 8.714, 12.895], [0.179, 1.266, 15.506], [4.597, 6.609, 11.474], [5.769, 10.372, 15.206], [5.993, 7.338, 12.112], [0.873, 0.438, 12.674], [0.5, 1.522, 21.222], [6.82, 2.726, 16.936], [0.822, 7.038, 10.254], [0.71, 5.526, 17.306], [9.53, 4.404, 19.704], [4.206, 2.405, 16.353], [9.471, 2.972, 17.024]]}, "structure_after_r2SCAN": {"cell_angstrom": [10.5, 10.5, 30.0], "elements": "O O O O O O Si O O O O Si O Si O O O O O O Si Si O O O Si O O Si Si O O Si O O O Si Si O O O Si O Si O Si O O O O O Si Si Si O O Si Si O Si O Si O Si O O O Si O O O Si O O O Hf O O O Hf Hf Hf O O O Hf Hf O O O O O O O O O O O Hf O O Hf O Hf O Hf O O Hf Hf O O Hf O O Hf Hf Hf O O O O O Hf Hf Hf O O O O O O Hf O O O Hf Hf O O Hf Hf O O O W V V W O V O O O O V O V O O O O O O V O O O O O O O O", "tags": "10001101011011010100010001101011110100110100101110011000110110110010001012112222121121221212222111111221211221212112211222212111121221121112221211111111111111111111111111111", "positions_angstrom": [[0.097, 5.542, 12.346], [0.661, 9.747, 8.076], [6.392, 0.08, 5.812], [7.056, 6.276, 7.701], [9.213, 1.126, 11.644], [6.666, 4.416, 9.647], [3.548, 4.322, 8.323], [3.004, 5.103, 15.078], [1.014, 5.761, 5.454], [1.773, 9.33, 10.5], [0.345, 4.129, 14.717], [2.032, 4.522, 5.752], [2.588, 7.931, 12.157], [6.386, 9.247, 9.827], [0.21, 8.219, 5.958], [8.575, 1.996, 9.31], [8.786, 9.761, 6.801], [3.655, 5.364, 9.527], [6.623, 9.384, 8.226], [3.448, 2.837, 8.971], [7.683, 5.137, 8.632], [1.149, 8.107, 11.422], [4.848, 4.446, 7.354], [6.923, 8.059, 5.876], [3.56, 4.6, 5.101], [10.373, 6.022, 9.407], [4.954, 4.003, 11.531], [0.083, 6.417, 7.865], [1.518, 10.375, 9.301], [8.781, 2.547, 7.826], [6.89, 7.962, 10.796], [2.5, 4.815, 11.812], [3.465, 3.413, 17.498], [0.826, 6.768, 14.677], [0.452, 0.403, 5.698], [0.615, 2.95, 11.891], [10.4, 6.648, 6.255], [6.131, 1.59, 6.379], [0.6, 4.665, 9.932], [1.058, 2.363, 19.024], [1.228, 3.154, 5.304], [0.946, 4.464, 11.531], [7.602, 1.926, 6.938], [0.953, 1.858, 6.265], [8.797, 6.555, 13.811], [5.069, 4.354, 5.747], [8.775, 5.881, 9.607], [4.78, 9.205, 10.129], [6.927, 2.39, 11.333], [2.431, 1.623, 6.874], [10.278, 2.245, 7.319], [0.302, 1.407, 11.582], [7.973, 1.366, 10.673], [3.51, 1.493, 8.066], [5.62, 2.829, 5.427], [5.017, 1.381, 7.532], [7.609, 5.485, 13.705], [6.536, 3.932, 11.208], [8.871, 6.285, 5.768], [3.885, 5.121, 11.119], [0.796, 1.106, 10.034], [7.275, 6.494, 6.11], [7.438, 4.852, 12.186], [10.34, 6.734, 13.43], [2.263, 4.556, 7.364], [8.531, 4.134, 7.694], [7.18, 10.492, 10.445], [10.399, 9.663, 6.631], [6.222, 5.468, 5.355], [3.064, 0.186, 8.876], [0.006, 8.126, 12.551], [7.186, 9.444, 6.691], [1.971, 4.732, 20.079], [4.128, 10.524, 24.95], [4.188, 9.495, 20.789], [9.386, 8.34, 20.844], [9.364, 2.877, 22.948], [7.624, 8.084, 24.904], [7.63, 10.526, 24.953], [5.875, 4.125, 24.532], [5.866, 3.073, 20.804], [7.627, 1.466, 23.428], [0.445, 0.484, 17.698], [7.641, 1.679, 21.306], [4.126, 2.831, 24.9], [7.698, 0.422, 19.553], [4.13, 6.711, 23.427], [9.377, 0.347, 23.139], [4.108, 7.021, 21.316], [4.125, 5.274, 24.958], [3.511, 2.47, 18.865], [2.37, 2.871, 22.947], [0.63, 5.27, 24.962], [9.372, 8.125, 22.947], [5.879, 0.348, 23.135], [4.359, 10.528, 17.301], [9.308, 7.1, 19.282], [7.585, 9.463, 20.934], [2.474, 2.946, 20.715], [3.685, 4.942, 17.864], [4.14, 4.175, 21.092], [5.88, 9.376, 24.525], [5.873, 2.874, 22.944], [4.16, 5.655, 19.676], [7.625, 5.275, 24.962], [9.277, 3.013, 20.877], [6.357, 6.616, 13.609], [0.62, 2.828, 24.903], [9.374, 4.125, 24.537], [5.871, 8.275, 20.798], [5.879, 5.595, 23.143], [5.882, 6.905, 19.388], [7.627, 6.714, 23.432], [6.449, 8.108, 16.588], [4.082, 1.635, 21.22], [2.381, 9.373, 24.525], [0.631, 6.708, 23.43], [4.214, 1.009, 15.515], [2.179, 10.478, 19.523], [2.386, 8.12, 22.94], [7.62, 2.832, 24.905], [4.134, 8.081, 24.898], [9.378, 5.598, 23.15], [2.368, 8.502, 20.849], [4.127, 1.462, 23.425], [0.64, 6.041, 19.304], [0.611, 7.07, 21.248], [7.652, 6.957, 21.3], [5.907, 4.481, 19.369], [0.636, 8.079, 24.897], [6.0, 1.581, 19.398], [2.379, 5.593, 23.14], [9.378, 9.377, 24.53], [0.603, 9.646, 21.11], [7.605, 4.182, 21.093], [0.628, 10.52, 24.956], [7.654, 5.639, 19.644], [4.274, 0.49, 19.39], [9.277, 1.679, 19.393], [2.375, 0.345, 23.136], [0.626, 1.46, 23.43], [2.376, 4.124, 24.533], [2.399, 7.275, 19.31], [5.88, 8.123, 22.94], [2.613, 10.236, 15.097], [1.376, 5.177, 15.635], [8.059, 3.883, 16.568], [0.53, 2.148, 17.371], [6.219, 9.744, 16.991], [7.764, 10.507, 17.439], [0.454, 0.456, 19.685], [3.539, 0.262, 12.009], [7.969, 5.192, 17.605], [9.576, 9.826, 19.373], [5.916, 9.593, 18.961], [1.667, 0.911, 14.31], [2.93, 2.017, 14.156], [3.702, 9.267, 11.568], [7.566, 4.398, 14.837], [1.931, 3.276, 16.829], [5.068, 8.812, 12.739], [0.597, 1.496, 15.425], [4.639, 6.526, 11.508], [5.921, 10.555, 15.3], [5.896, 7.447, 12.199], [0.951, 0.458, 12.686], [0.627, 1.81, 21.263], [7.002, 2.817, 17.034], [0.589, 7.209, 10.217], [0.819, 5.723, 17.325], [9.699, 4.631, 19.818], [4.423, 2.694, 16.429], [9.626, 3.07, 16.996]]}, "run_times": ["melt and quench of 2 cells with the learned potential PET-MAD, 64 runs (173 atoms): 3,516 to 6,441 s each on 4 vCPUs (AMD EPYC).", "r²SCAN relaxation, 128 runs (173 atoms): 107 to 1,546 s each on 16 vCPUs (AMD EPYC, Intel Xeon).", "HSE06 single point, 4 runs (173 atoms): 647 to 3,188 s each on 16 vCPUs (AMD EPYC, Intel Xeon)."]}